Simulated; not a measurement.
{"formula": "MnU2N3", "space_group": "Immm", "property": "orbital make-up of the electronic states", "method": {"name": "r²SCAN, with Löwdin's projections of the states", "program": "our DFT code", "known_error": "In our tests on 61 crystals, our DFT code and VASP agreed within 0.05 eV on a centre and 1 point on a share nine times in ten, but another choice of orbitals often changes a share by 10 to 60% of itself, and typically moves a centre by 0.1 eV, or by 0.3 for an early metal's d and 0.7 for a metal's p."}, "notes": ["Our DFT code projects the states on free atoms' orbitals, made orthogonal by Löwdin's method, and our own script averages over energy, so counts and shares are approximate.", "A shell's centre is the mean energy of the middle 80% of its filled states, over all its element's atoms, and its marks are the means around their 10% and 90% points. Its count includes its share of the bonds, so a formally empty shell has one too.", "What a shell has below the lowest energy that is counted, as in the 2s bands of N, O and F, is left out, so its count can be short.", "Energies are from the Fermi level, and states are counted down to −12 eV. A shell may have gaps between its marks, so its centre is a mean and needn't be a level. Weight in a distant band can pull a mark far out, and the centre too.", "In reality the 5f states of U are much changed by spin–orbit coupling and by correlation, which are left out, so their figures are only a rough guide.", "Densities of states are of both spins, and are converged to about 5%, except beside narrow peaks and in dips. Those at the Fermi level are averaged over about 0.1 eV, so beside a steep edge they take in its tail.", "The rest of the states lies in shells that aren't named, such as most elements' outer s, or in no orbital, as between the atoms. Most metals' empty p shells aren't projected on, so their neighbours' counts and shares take in part of that weight.", "The d shell of U is wide enough to take in part of the neighbours' states, so its weight in the filled states and at the Fermi level can be too high.", "The remaining notes are on the crystal's structure and ground state.", "A partly filled 5f shell has several states in r²SCAN, and a calculation can end in one that is up to 0.1 eV per atom above the lowest, with another gap and another ranking of the magnetic orders. In our tests, r²SCAN's volumes for metals with moments on uranium ran from 4% too small to 7% too large. In our tests against measurement, r²SCAN bound U₂N₃ too strongly, by 0.12 to 0.15 eV per atom, though it had UN's formation energy right.", "DFT can miss strong correlation in the 5f bands of uranium, so the real states at the Fermi level may be quite different.", "r²SCAN can give a metal moments that are too large, or that the real one lacks, and can choose the wrong order."], "caution": "The crystal's structure or ground state is in some doubt; see the notes after the results.", "structure": {"cell": {"a": 3.359, "b": 3.803, "c": 12.154}, "sites": [["Mn", "2a", 0, 0, 0], ["U", "4i", 0, 0, 0.3545], ["N", "2d", 0.5, 0, 0.5], ["N", "4i", 0, 0, 0.1669]], "relaxed_in": "r²SCAN", "starting_structure": "a calculated one from the Materials Project"}, "values": {"filled_shells": {"Mn 3d": {"electrons_per_atom": 5.4, "centre_eV": -2.98, "lower_mark_eV": -5.7, "upper_mark_eV": -0.9}, "U 6d": {"electrons_per_atom": 1.9, "centre_eV": -3.95, "lower_mark_eV": -6.1, "upper_mark_eV": -1.0}, "U 5f": {"electrons_per_atom": 2.8, "centre_eV": -1.16, "lower_mark_eV": -4.1, "upper_mark_eV": -0.2}, "N 2p": {"electrons_per_atom": 3.9, "centre_eV": -4.38, "lower_mark_eV": -6.2, "upper_mark_eV": -2.6}}, "states_at_the_fermi_level_per_eV_per_atom": 0.53, "mean_states_per_eV_per_atom_in_ranges_from_the_fermi_level": {"−1.5 to 0 eV": 0.68, "−0.3 to 0 eV": 0.53, "0 to 0.3 eV": 0.64, "0 to 1.5 eV": 1.29}, "shares_at_the_fermi_level_percent": {"U 5f": 73, "Mn 3d": 11, "U 6d": 11, "N 2p": 4, "the rest": 1}, "states_at_the_fermi_level_per_eV_per_atom_of_its_element": {"Mn 3d": 0.35, "U 6d": 0.17, "U 5f": 1.16, "N 2p": 0.046}}, "ground_state": {"method": "r²SCAN", "program": "our DFT code", "energy_above_hull_meV_per_atom": 2, "magnetic_order": "ferrimagnetic"}, "notes_on_the_results": {"notes": ["Within 1.5 eV of the Fermi level the density of states, per eV and atom and averaged over about 0.1 eV, is highest (2.16) at +1.40 eV. Within 1.5 eV of the Fermi level it is lowest (0.32) at −1.30 eV.", "The remaining notes are on the crystal's structure and ground state.", "The ground state's moments on uranium are the spins alone, without the orbital moments that spin–orbit coupling brings. The real moments on uranium, and their order, may be quite different, and in many such metals they vanish."]}, "run_times": {"this_property": ["Our DFT code, r²SCAN single point with density of states (6 atoms, 11×11×11 k-mesh, 20×20×20 k-mesh for the density of states, spin-polarised): 47 s on 16 vCPUs (AMD EPYC)."]}}